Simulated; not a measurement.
{"formula": "C14H4Cl2N2O6", "space_group": "P2_1/c", "property": "effective masses", "method": {"name": "r²SCAN+rVV10 without spin–orbit coupling or phonons, as the bare bands' conductivity masses, averaged over each edge's carriers at 300 K", "program": "The DFT code and BoltzTraP2 26.3.1"}, "notes": ["A carrier's mass is the harmonic mean over directions.", "The distance to the next band is the least at one k-point, among the states within 0.1 eV of the edge.", "A density-of-states mass gives the effective density of states at 300 K, and can lie under the conductivity mass where a band isn't parabolic.", "Values are capped at 50 mₑ. A heavier mass is only rough, and the interpolation's noise can make it far too light.", "Coordinates of k are in the reciprocal axes of the conventional cell.", "The remaining notes are on the crystal's structure and ground state.", "In a crystal of molecules, the gap in r²SCAN+rVV10 was typically 35 to 45% narrower than by G₀W₀ in our tests."], "caution": "Some of these results are doubtful; see the notes after them.", "structure": {"cell": {"a": 5.858, "b": 11.328, "c": 9.735, "beta": 95.28}, "sites": [["C", "4e", 0.0118, 0.1303, 0.4933], ["C", "4e", 0.0237, 0.2464, 0.9804], ["C", "4e", 0.1357, 0.5709, 0.9126], ["C", "4e", 0.1511, 0.0601, 0.4156], ["C", "4e", 0.1764, 0.1939, 0.8973], ["C", "4e", 0.3019, 0.1158, 0.3347], ["C", "4e", 0.3189, 0.2373, 0.3249], ["H", "4e", 0.1829, 0.0988, 0.8902], ["H", "4e", 0.4407, 0.2225, 0.7615], ["O", "4e", 0.2376, 0.6249, 0.8286], ["O", "4e", 0.3636, 0.5123, 0.184], ["O", "4e", 0.4114, 0.043, 0.1302], ["N", "4e", 0.4585, 0.0487, 0.2542], ["Cl", "4e", 0.1523, 0.6515, 0.4413]], "relaxed_in": "r²SCAN+rVV10", "starting_structure": "a measured one from the Crystallography Open Database"}, "values": {"electron_mass_mₑ": 11, "electron_masses_by_direction_mₑ": {"along b": 7.8, "at 7° from c": 8.8, "at 7° from the normal to the bc plane": 28}, "electron_density_of_states_mass_mₑ": 8.5, "effective_density_of_conduction_states_at_300_K_per_cm3": 6.2e+20, "conduction_bottom_at": "Γ", "distance_to_the_next_conduction_band_eV": 0.0, "hole_mass_mₑ": 8.6, "hole_masses_by_direction_mₑ": {"along b": 3.5, "at 8° from [10−1]": 20, "at 22° from the normal to the bc plane": "over 50"}, "hole_density_of_states_mass_mₑ": 15, "effective_density_of_valence_states_at_300_K_per_cm3": 1.5e+21, "valence_top_at": "near k = (0.5, 0.37, −0.05)", "distance_to_the_next_valence_band_eV": 0.0}, "ground_state": {"method": "r²SCAN+rVV10", "program": "dft", "energy_above_hull_meV_per_atom": 497, "magnetic_order": "none"}, "notes_on_the_results": {"notes": ["Holes, whose edge lies at a point near k = (0.5, 0.37, −0.05): 3.47 mₑ along b, 20.2 at 8° from [10−1] and 82 at 22° from the normal to the bc plane, with a harmonic mean of 8.58. Their density-of-states mass, with all bands and valleys, is 15.3 mₑ. At the edge's own wavevector, the next band lies 0.03 eV lower. Among the states within 0.1 eV of the edge, that vertical distance falls to zero.", "HSE06 puts the valence top at zone-boundary point k = (0.5, 0, 0), so the holes' masses may differ from these.", "The remaining notes are on the crystal's structure and ground state.", "The crystal's relaxation began in space group P2_1 with 56 atoms in the primitive cell, and ended within 0.03 Å of the higher symmetry of space group P2_1/c."], "on_the_method": {"known_error": "We have no test on crystals of molecules or on bands as narrow as its electrons' and holes', whose masses depend strongly on the functional, and whose real carriers often hop as small polarons."}}, "run_times": {"this_property": ["r²SCAN+rVV10 single point with band energies, 6 runs (56 atoms, 20 k-points): from 17 s (bands at 1 k-point) to 4.4 min (bands at 320 k-points) on 16 vCPUs (Intel Xeon), summing to 14 min.", "BoltzTraP2, band interpolation and Boltzmann transport (56 atoms, 10 bands, 460 irreducible k-points): 3 s on 4 vCPUs (Intel Xeon).", "Together these used 3.8 vCPU-hours."]}}